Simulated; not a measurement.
{"formula": "KPdNp2S4", "space_group": "Cmcm", "property": "relaxed structure and formation energy", "method": {"name": "r²SCAN", "program": "dft", "known_error": "On compounds of Pa to Cm in our tests, with or without rVV10, it missed over 50 measured formation enthalpies by 0.07 to 0.08 eV per atom and 147 volumes by 2.2% on average."}, "notes": ["A learned potential took the relaxation's first steps, and DFT finished it. No distortion of lower symmetry was looked for, except any that an order of spins or orbitals brings, so the crystal may be unstable against one.", "The values with spin–orbit coupling rest on a further run, with no atom moved and the spins started along c. All the others leave it out. With Pa to Cm we haven't tested the coupling's effect on the formation energy against measurement, and it can differ much between functionals and between programs.", "The hull is built from a list of measured and predicted phases of these elements, in the same method. Most of those were relaxed by a learned potential and then loosely by DFT, which in a few left the potential's cell as it was.", "In our tests the cohesive energies of 22 transition metals missed by 0.4 eV per atom on average, and a compound carries its elements' errors in proportion.", "In our tests the cohesive energies of Th to Cm missed by up to 1 eV per atom.", "A label such as S1 counts that element's sites, in the structure's order.", "The formation energy is relative to bcc K, fcc Pd (ferromagnetic in r²SCAN, unlike the real metal; the moments lower that metal by about 10 meV per Pd atom), α-Np and orthorhombic S₈.", "Our list of phases has no other structure of this formula, so none was compared.", "A partly filled 5f shell has several states in r²SCAN, and a calculation can end in one that is up to 0.1 eV per atom above the lowest, with another gap and another ranking of the magnetic orders. In our tests, r²SCAN's volumes for metals with moments on uranium, plutonium or americium ran from 6% too small to 15% too large.", "The moments on neptunium are the spins alone, without the orbital moment, which opposes the spin and is usually as large or larger. The real moments on neptunium, and their order, may be quite different, and in many such metals they vanish.", "Neptunium has no stable isotope, so this crystal is radioactive.", "r²SCAN can give a metal moments that are too large, or that the real one lacks, and can choose the wrong order."], "caution": "Some of these results are doubtful; see the notes after them.", "values": {"formation_energy_eV_per_atom": -1.729, "energy_above_hull_meV_per_atom": 15, "cohesive_energy_eV_per_atom": 4.91, "band_gap_eV": 0.0, "states_at_fermi_level_per_eV_per_atom": 0.23, "unenhanced_sommerfeld_coefficient_mJ_per_K2_per_mol_of_atoms": 0.55, "density_g_per_cm3": 6.46, "volume_Å3_per_atom": 24.05, "magnetic_order": "ferromagnetic", "kind_of_order_is_decided_in_this_method": true, "net_moment_μB_per_formula_unit": 7.01, "formation_energy_with_spin_orbit_eV_per_atom": -1.692, "band_gap_with_spin_orbit_eV": 0.0, "states_at_fermi_level_with_spin_orbit_per_eV_per_atom": 0.25, "dimensions_of_bonding": 3, "is_polar": false, "nearest_neighbours_Å": {"Pd–S": 2.43, "Np–S": 2.71, "K–S": 3.13}, "neighbours": {"K": "8 S (2 at 3.13, 4 at 3.32 and 2 at 3.77 Å) and 3 Pd (1 at 3.70 and 2 at 3.72 Å) [1 more S at 4.43 Å]", "Pd": "4 S (2 at 2.43 and 2 at 2.44 Å) and 4 Np at 3.28 Å [PdS₄ tetrahedron]", "Np": "6 S at 2.71 to 2.89 Å and 2 Pd at 3.28 Å [NpS₆ octahedron, angles 81 to 95°]", "S1": "4 Np at 2.89 Å and 2 K at 3.77 Å", "S2": "2 Pd at 2.43 Å (114° apart), 2 Np at 2.71 Å and 2 K at 3.13 Å", "S3": "1 Pd at 2.44 Å, 3 Np (1 at 2.75 and 2 at 2.77 Å) and 2 K at 3.32 Å"}, "lowest_mixture_of_other_formulas": [{"formula": "KNpS2", "space_group": "R-3m", "share_of_atoms": 0.5, "formation_energy_eV_per_atom": -1.984, "structure_is_from": "Alexandria"}, {"formula": "Np2S3", "space_group": "Pnma", "share_of_atoms": 0.25, "formation_energy_eV_per_atom": -2.181, "structure_is_from": "the Materials Project"}, {"formula": "Pd3NpS4", "space_group": "Pm-3n", "share_of_atoms": 0.2, "formation_energy_eV_per_atom": -1.031, "structure_is_by_analogy": true}, {"formula": "Pd", "share_of_atoms": 0.05}], "energy_above_that_mixture_meV_per_atom": 15}, "structure": {"cell": {"a": 4.08, "b": 13.62, "c": 13.847}, "sites": [["K", "4c", 0, 0.1105, 0.25], ["Pd", "4c", 0, 0.8386, 0.25], ["Np", "8f", 0, 0.366, 0.0664], ["S", "4a", 0, 0, 0], ["S", "4c", 0, 0.4357, 0.25], ["S", "8f", 0, 0.2652, 0.6059]], "relaxed_in": "r²SCAN", "before_relaxation": {"source": "a calculated one from the Alexandria database", "left_out_as_compressed": true, "compared_with": "the relaxed cell, which is over 3% larger"}}, "notes_on_the_results": {"notes": ["The states at the Fermi level are averaged over about 0.1 eV. Its bands overlap so little that this average may be what gives it most of them, so they and the Sommerfeld coefficient are only rough.", "Through its 4 S, Pd shares edges with 4 Np, and corners with 2 Pd (Pd–S–Pd 114°) and 2 Np. Through its 6 S, Np shares edges with 2 Pd and 5 Np, and corners with 1 Pd and 3 Np (Np–S–Np 139 to 180°). That count leaves out K.", "The relaxed crystal is itself among the listed phases, one from Alexandria.", "It has no gap, as the valence and conduction bands overlap, by at least 0.11 eV. DFT can miss strong correlation in the 5f bands of neptunium, so the real states at the Fermi level may be quite different.", "With spin–orbit coupling it has no gap, as the valence and conduction bands, of both spins together, overlap by at least 0.06 eV. Without it there is none, as they overlap by at least 0.11 eV. The two overlaps come from different k-points, so a change in them needn't all be the coupling's."]}, "run_times": {"relaxation_and_ground_state": ["The learned potential PET-OMat, first guess at the structure, which DFT may not use (16 atoms): 16 s on 4 vCPUs (AMD EPYC).", "r²SCAN single point (16 atoms, 24 k-points, spin-polarised): 2.0 min on 4 vCPUs (Intel Xeon).", "r²SCAN single point, 15 runs (spin-polarised): from 23 s (32 atoms, 40 k-points, light settings) to 12 min (32 atoms, 48 k-points, light settings) on 16 vCPUs, summing to 63 min.", "r²SCAN single point, 3 runs (32 atoms, spin-polarised): from 11 min to 18 min (both of those: 126 k-points) on 32 vCPUs (Intel Xeon), summing to 45 min.", "r²SCAN relaxation, 2 runs (spin-polarised): 3.1 min (16 atoms, 180 k-points, 7 steps) and 7.9 min (32 atoms, 48 k-points, 6 steps) on 16 vCPUs.", "r²SCAN relaxation, 2 runs (32 atoms, 48 k-points, spin-polarised): 12 min (7 steps) and 24 min (6 steps) on 32 vCPUs.", "r²SCAN single point, with its SCF unconverged (16 atoms, 80 k-points, spin-polarised, light settings): 2.6 min on 16 vCPUs (Intel Xeon).", "r²SCAN relaxation, with its SCF unconverged (32 atoms, 48 k-points, spin-polarised): 3.5 min on 16 vCPUs (Intel Xeon).", "r²SCAN single point with band energies, 5 runs (16 atoms, 240 k-points, spin-polarised): from 3.9 min (bands at 9 k-points) to 12 min (bands at 10 k-points) on 16 vCPUs, summing to 33 min.", "r²SCAN single point with density of states (16 atoms, 96 k-points, 768-point k-mesh for the density of states, spin-polarised): 6.6 min on 16 vCPUs (Intel Xeon).", "r²SCAN+SOC single point with density of states (16 atoms, 96 k-points, 768-point k-mesh for the density of states): 38 min on 16 vCPUs (Intel Xeon).", "r²SCAN+SOC single point with band energies (16 atoms, 96 k-points, bands at 16 k-points): 33 min on 16 vCPUs (Intel Xeon).", "Together these used 95 vCPU-hours."]}}